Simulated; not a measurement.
{"formula": "C11H17NO9Zn", "space_group": "P1", "property": "orbital make-up of the electronic states", "method": {"name": "r²SCAN+rVV10, with Löwdin's projections of the states", "program": "our DFT code", "known_error": "In our tests on 61 crystals, our DFT code and VASP agreed within 0.05 eV on a centre and 1 point on a share nine times in ten, but another choice of orbitals often changes a share by 10 to 60% of itself, and typically moves a centre by 0.1 eV, or by 0.3 for an early metal's d and 0.7 for a metal's p."}, "notes": ["Our DFT code projects the states on free atoms' orbitals, made orthogonal by Löwdin's method, and our own script averages over energy, so counts and shares are approximate.", "A shell's centre is the mean energy of the middle 80% of its filled states, over all its element's atoms, and its marks are the means around their 10% and 90% points. Its count includes its share of the bonds, so a formally empty shell has one too.", "What a shell has below the lowest energy that is counted, as in the 2s bands of N, O and F, is left out, so its count can be short.", "In our tests against measurement (in arXiv:1505.05245 and arXiv:2007.11150), r²SCAN put the d states of Zn and Cd 1.6 to 3.2 eV too high.", "Energies are from the valence-band top, and states are counted down to −12 eV, or −17 for Zn 3d. A shell may have gaps between its marks, so its centre is a mean and needn't be a level. Weight in a distant band can pull a mark far out, and the centre too.", "The shares of the highest filled and the lowest empty state are means over any states that are degenerate with them. Those within 0.3 eV can differ, since a flatter band nearby can outweigh that state.", "The rest of the states lies in shells that aren't named, such as most elements' outer s, or in no orbital, as between the atoms. Most metals' empty p shells aren't projected on, so their neighbours' counts and shares take in part of that weight.", "The remaining notes are on the crystal's structure and ground state.", "The gap in r²SCAN+rVV10 is typically 20 to 30% too narrow, by our tests."], "values": {"filled_shells": {"N 2p": {"electrons_per_atom": 3.8, "centre_eV": -5.12, "lower_mark_eV": -9.8, "upper_mark_eV": -0.4}, "H 1s": {"electrons_per_atom": 0.5, "centre_eV": -5.86, "lower_mark_eV": -9.5, "upper_mark_eV": -2.7}, "Zn 3d": {"electrons_per_atom": 10.0, "centre_eV": -3.76, "lower_mark_eV": -5.2, "upper_mark_eV": -1.9}, "C 2p": {"electrons_per_atom": 2.6, "centre_eV": -4.61, "lower_mark_eV": -9.2, "upper_mark_eV": -0.8}, "O 2p": {"electrons_per_atom": 4.9, "centre_eV": -3.48, "lower_mark_eV": -7.5, "upper_mark_eV": -0.7}}, "shares_within_0.3_eV_of_the_valence_band_top_percent": {"O 2p": 54, "C 2p": 22, "N 2p": 12, "Zn 3d": 7, "H 1s": 1, "the rest": 3}, "shares_within_0.3_eV_of_the_conduction_band_bottom_percent": {"C 2p": 73, "O 2p": 16, "N 2p": 6, "H 1s": 1, "the rest": 4}, "shares_of_the_highest_filled_state_percent": {"O 2p": 42, "C 2p": 29, "N 2p": 18, "Zn 3d": 5, "H 1s": 2, "the rest": 3}, "shares_of_the_lowest_empty_state_percent": {"C 2p": 73, "O 2p": 16, "N 2p": 5, "H 1s": 1, "the rest": 4}}, "structure": {"cell": {"a": 8.612, "b": 9, "c": 9.802, "alpha": 85.94, "beta": 80.64, "gamma": 72.07}, "sites": [["N", "1a", -0.0016, 0.002, 0.0016], ["N", "1a", 0.1811, 0.2469, 0.1106], ["H", "1a", 0.0361, 0.5464, 0.0538], ["H", "1a", 0.0532, 0.9018, 0.2537], ["H", "1a", 0.1297, 0.4006, 0.2709], ["H", "1a", 0.1525, 0.2405, 0.0143], ["H", "1a", 0.1885, 0.6261, 0.7703], ["H", "1a", 0.1673, 0.9136, 0.7009], ["H", "1a", 0.2254, 0.1403, 0.5948], ["H", "1a", 0.2111, 0.734, 0.4205], ["H", "1a", 0.2577, 0.2456, 0.4698], ["H", "1a", 0.3059, 0.5334, 0.6407], ["H", "1a", 0.308, 0.896, 0.5748], ["H", "1a", 0.3489, 0.5982, 0.9262], ["H", "1a", 0.3625, 0.1748, 0.8725], ["H", "1a", 0.5003, 0.6843, 0.4993], ["H", "1a", 0.5005, 0.4248, 0.0998], ["H", "1a", 0.5065, 0.8536, 0.208], ["H", "1a", 0.5187, 0.0638, 0.3258], ["H", "1a", 0.5614, 0.9944, 0.7094], ["H", "1a", 0.5614, 0.3481, 0.592], ["H", "1a", 0.5986, 0.7677, 0.5735], ["H", "1a", 0.603, 0.9204, 0.4124], ["H", "1a", 0.6407, 0.2532, 0.9273], ["H", "1a", 0.677, 0.1173, 0.0681], ["H", "1a", 0.7212, 0.2547, 0.6576], ["H", "1a", 0.7109, 0.6713, 0.0398], ["H", "1a", 0.7542, 0.2782, 0.0559], ["H", "1a", 0.8614, 0.019, 0.8428], ["H", "1a", 0.8672, 0.8997, 0.5626], ["H", "1a", 0.8784, 0.58, 0.1993], ["H", "1a", 0.883, 0.4523, 0.0668], ["H", "1a", 0.9195, 0.6233, 0.5392], ["H", "1a", 0.951, 0.4618, 0.4672], ["H", "1a", 1.0084, 0.9818, 0.5355], ["H", "1a", 0.9876, 0.046, 0.0971], ["Zn", "1a", 0.064, 0.4217, 0.6876], ["Zn", "1a", 0.73, 0.1603, 0.424], ["C", "1a", 0.0632, 0.357, 0.2052], ["C", "1a", 0.1012, 0.8607, 0.9677], ["C", "1a", 0.1532, 0.8002, 0.2163], ["C", "1a", 0.1918, 0.7634, 0.076], ["C", "1a", 0.2425, 0.7047, 0.3123], ["C", "1a", 0.3066, 0.137, 0.1564], ["C", "1a", 0.3183, 0.6277, 0.0345], ["C", "1a", 0.3687, 0.5692, 0.2705], ["C", "1a", 0.4041, 0.531, 0.131], ["C", "1a", 0.4204, 0.026, 0.0526], ["C", "1a", 0.4347, 0.0636, 0.9112], ["C", "1a", 0.4666, 0.4626, 0.3717], ["C", "1a", 0.5202, 0.8838, 0.0988], ["C", "1a", 0.5484, 0.9612, 0.8179], ["C", "1a", 0.6339, 0.7819, 0.0053], ["C", "1a", 0.6501, 0.8201, 0.8644], ["C", "1a", 0.7292, 0.193, 0.9958], ["C", "1a", 0.7779, 0.7133, 0.7639], ["C", "1a", 0.8883, 0.0968, 0.9101], ["C", "1a", 0.9465, 0.2819, 0.2974], ["C", "1a", 0.9574, 0.2122, 0.8184], ["C", "1a", 0.9583, 0.4926, 0.1263], ["O", "1a", 0.0729, 0.2554, 0.8511], ["O", "1a", 0.1198, 0.8101, 0.8483], ["O", "1a", 0.1943, 0.9589, 0.6092], ["O", "1a", 0.2325, 0.5239, 0.7262], ["O", "1a", 0.2461, 0.2414, 0.57], ["O", "1a", 0.3278, 0.1296, 0.28], ["O", "1a", 0.4553, 0.5111, 0.493], ["O", "1a", 0.5112, 0.787, 0.5157], ["O", "1a", 0.5562, 0.3309, 0.3292], ["O", "1a", 0.6244, 0.0105, 0.3603], ["O", "1a", 0.6281, 0.2427, 0.6169], ["O", "1a", 0.7814, 0.7559, 0.6363], ["O", "1a", 0.8732, 0.5906, 0.8078], ["O", "1a", 0.8748, 0.3427, 0.411], ["O", "1a", 0.8907, 0.2707, 0.7143], ["O", "1a", 0.9077, 0.9768, 0.5041], ["O", "1a", 0.9146, 0.1665, 0.2549], ["O", "1a", 1.0076, 0.5273, 0.506]], "relaxed_in": "r²SCAN+rVV10", "starting_structure": "a measured one from the Crystallography Open Database"}, "ground_state": {"method": "r²SCAN+rVV10", "program": "our DFT code", "energy_above_hull_meV_per_atom": 110, "magnetic_order": "none"}, "run_times": {"this_property": ["Our DFT code, r²SCAN+rVV10 single point with density of states (78 atoms, 3×3×3 k-mesh, 294-point k-mesh for the density of states): 9.0 min on 16 vCPUs (AMD EPYC)."]}}